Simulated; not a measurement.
{"material": "amorphous SiO₂/largely crystalline HfO₂ with an oxide layer of 50% Ac and 50% Zr", "family": "dipole layers between amorphous silica and largely crystalline hafnia", "design": {"dopant": "Zr", "codopant": "Ac", "share": 50}, "added_cations_1e14_per_cm2": {"Ac": 3.63, "Zr": 3.63}, "method": "Learned potentials made this structure. NEP89 quenched the two films, and PET-MAD relaxed them, and then, with every mass set to 25 u, melted the middle of the stack at 5000 K, held it at 3200 K for 4.5 ps, cooled it to 1400 K in 9 ps and then to 100 K, and relaxed it. r²SCAN at 500 eV (PAW, Γ point, dipole correction) then relaxed it for up to 12 steps, towards 0.12 eV/Å. Atoms tagged 0 stayed where the potentials put them, and those tagged 2 moved as one body. The undoped stacks' and crystalline oxides' values were calculated beforehand in the DFT code, with the same PAW files. A threshold shift is the vacuum step of a blank, which is the same stack with a layer of HfO₂, less this stack's.", "check_against_measurements": "This method missed its check: for six elements, differences between mean shifts were 0.32 V off, where 0.25 was allowed and predicting no change gives 0.44. That supports a large change's direction, and not its size. The other quantities are unchecked. No measured shift was compared for Ac. No measured shift was compared for Zr.", "limits": "There is no silicon channel, gate metal or fixed charge, and the layer was put at the interface by hand. The potentials have no explicit long-range electrostatics. PET-MAD's energies favour large dipoles more than r²SCAN's do, so it probably exaggerates differences between layers. The slab's free faces can set its gap. The melt's height is fixed by an assumed volume for each oxide, which the added thickness mostly repeats.", "note": "This is one small glass. Its step scatters from glass to glass by 0.6 to 1.2 V, depending on the layer, so only the mean of many is a prediction. A state's shares are as the DFT code divides it among the atoms, and another division would give other shares.", "zero_of_the_shifts": "The blank only adds HfO₂ to HfO₂, which should shift nothing, yet its vacuum step lies 0.26 ± 0.05 V from that of the stack with no layer, for an unknown cause. So the zero of these shifts is unsure by about that much, and those from the blank were mostly more negative than the measured ones.", "threshold_shift_of_all_cells_V": {"mean": -0.488, "standard_error": 0.071, "cells": 126, "mean_from_the_stack_with_no_layer": -0.225}, "r2SCAN": {"vacuum_step_hafnia_less_silica_eV": -1.747, "slab_gap_eV": 3.913, "highest_filled_state_shares": {"O": 0.94, "Si": 0.04, "Hf": 0.0, "Zr": 0.0, "Ac": 0.02}, "lowest_empty_state_shares": {"O": 0.39, "Si": 0.0, "Hf": 0.61, "Zr": 0.0, "Ac": 0.0}, "threshold_shift_V": 1.2, "largest_force_left_eV_per_angstrom": 0.088, "dopants": {"Ac": {"effective_coordination_number": 5.93, "oxygen_bond_angstrom": 2.537, "share_of_its_oxygens_on_Si": 0.48, "share_of_its_oxygens_on_Hf": 0.33}, "Zr": {"effective_coordination_number": 4.81, "oxygen_bond_angstrom": 2.067, "share_of_its_oxygens_on_Si": 0.28, "share_of_its_oxygens_on_Hf": 0.5}}, "Si_O_Si_bridges": 42, "oxygens_on_one_Si": 12, "O_O_bonds": 0}, "structure_from_the_learned_potentials": {"cell_angstrom": [10.5, 10.5, 29.0], "elements": "O O Si Si O O O O O Si O O O Si Si Si O O Si O Si O O Si O Si O Si O O O O O O O Si Si O Si O Si Si Si O O O Si Si O Si O O O O Si O O Si O O O O O O Si O O O O O Si O Hf O O O O Hf Hf Hf O O O O O Hf O Hf O Hf O O O O Hf Hf O O Hf O O O Hf Hf Hf O O O O Hf O O Hf O O Hf Hf O O O O O O O O Hf O Hf O O O O Hf O O O Hf Hf O Hf O O Hf O Zr O O O O O Ac O O Zr Ac Ac Zr O O O O Ac O O O Zr", "tags": "0101110001010011111010110011101101100000001000010100000110111011010100112212122211112121211122221212111212221122211211221221111211121221222112121111111111111111111111", "positions_angstrom": [[4.548, 9.423, 6.093], [9.842, 3.546, 9.124], [1.286, 8.733, 8.702], [0.656, 2.697, 9.566], [9.36, 2.562, 12.832], [3.943, 10.468, 9.715], [8.358, 1.677, 8.264], [8.595, 7.397, 7.557], [8.01, 4.345, 7.369], [4.486, 6.299, 10.055], [7.079, 8.586, 5.604], [0.48, 1.729, 10.851], [4.397, 6.359, 8.48], [4.321, 5.8, 6.984], [4.254, 6.303, 16.361], [3.466, 9.236, 10.625], [9.167, 8.86, 9.889], [8.415, 6.411, 9.885], [10.234, 6.595, 13.081], [0.946, 1.65, 8.246], [9.32, 7.462, 9.02], [2.76, 8.645, 8.015], [6.016, 1.416, 9.517], [8.454, 3.924, 12.752], [8.089, 6.135, 5.378], [7.242, 4.876, 6.024], [7.305, 9.323, 11.754], [4.373, 1.539, 9.564], [4.515, 7.886, 10.525], [6.336, 0.711, 5.122], [3.325, 5.623, 10.963], [2.356, 3.953, 12.724], [6.229, 2.314, 7.161], [5.835, 5.374, 10.166], [7.13, 3.708, 13.63], [0.662, 1.818, 6.635], [0.393, 9.435, 6.028], [3.767, 2.085, 8.095], [6.037, 2.273, 5.563], [2.039, 2.406, 6.059], [8.977, 3.139, 7.833], [6.831, 1.205, 8.162], [10.375, 1.341, 12.295], [0.237, 0.528, 5.729], [6.647, 10.227, 7.541], [4.456, 2.57, 5.423], [3.451, 2.866, 6.678], [8.898, 9.094, 11.494], [1.895, 8.942, 5.586], [1.934, 4.842, 11.475], [9.952, 2.892, 6.55], [6.951, 3.549, 5.052], [3.434, 4.455, 6.96], [9.718, 8.455, 5.434], [8.378, 7.651, 5.97], [4.046, 2.367, 10.881], [1.552, 3.948, 10.142], [3.227, 8.516, 6.441], [9.576, 10.452, 12.047], [0.851, 5.969, 12.033], [3.761, 9.454, 12.207], [3.613, 6.975, 6.114], [9.474, 7.774, 12.25], [7.987, 4.322, 11.261], [6.135, 9.835, 6.043], [0.111, 7.282, 14.523], [0.512, 7.299, 8.879], [6.689, 6.559, 12.089], [0.296, 9.447, 7.641], [5.799, 5.492, 6.418], [7.285, 5.733, 10.833], [1.859, 9.066, 10.235], [1.504, 0.095, 22.418], [5.338, 8.849, 21.939], [1.029, 8.535, 18.09], [0.135, 0.098, 23.891], [1.255, 7.115, 20.258], [9.341, 1.844, 23.519], [1.503, 7.095, 22.417], [9.341, 8.843, 23.521], [9.238, 5.26, 13.413], [4.543, 1.784, 14.497], [5.572, 7.283, 16.455], [6.525, 7.07, 20.232], [5.384, 7.098, 23.897], [7.916, 7.056, 18.538], [8.195, 0.094, 23.947], [2.552, 7.097, 18.555], [2.616, 1.845, 22.135], [10.484, 5.298, 19.801], [1.249, 3.475, 20.27], [8.956, 1.658, 18.153], [0.136, 7.097, 23.892], [8.195, 3.595, 23.946], [4.088, 8.843, 23.522], [6.752, 7.095, 22.423], [6.519, 3.675, 20.275], [0.088, 5.35, 21.934], [2.184, 10.487, 18.026], [7.864, 1.845, 22.135], [3.509, 1.343, 19.028], [9.059, 9.114, 18.161], [7.914, 3.633, 18.399], [1.503, 3.595, 22.418], [5.162, 8.683, 19.84], [8.195, 7.094, 23.948], [5.384, 0.096, 23.896], [7.864, 5.346, 22.134], [1.125, 1.918, 18.074], [5.114, 2.056, 19.909], [7.866, 8.844, 22.135], [5.384, 3.596, 23.898], [4.088, 5.344, 23.524], [8.351, 7.364, 16.546], [3.748, 3.065, 16.968], [4.088, 1.843, 23.524], [7.619, 0.134, 18.62], [3.969, 3.778, 19.881], [0.089, 8.849, 21.935], [5.338, 5.349, 21.94], [4.006, 6.973, 20.04], [0.135, 3.596, 23.89], [2.943, 3.596, 23.946], [7.145, 7.769, 14.214], [9.077, 0.114, 20.165], [10.348, 1.786, 19.788], [9.27, 3.526, 19.933], [6.753, 0.094, 22.424], [6.17, 0.128, 20.177], [9.257, 7.143, 20.011], [3.503, 9.061, 18.786], [2.943, 0.094, 23.946], [5.254, 5.366, 19.721], [0.088, 1.85, 21.933], [2.617, 8.845, 22.131], [1.196, 0.036, 20.037], [9.34, 5.344, 23.52], [6.752, 3.595, 22.423], [5.337, 1.85, 21.94], [2.531, 3.434, 18.488], [0.929, 10.254, 16.224], [2.942, 7.094, 23.945], [10.336, 8.888, 19.82], [2.616, 5.345, 22.133], [6.708, 8.884, 15.834], [6.301, 2.087, 18.285], [6.799, 0.343, 16.598], [8.87, 9.751, 15.397], [6.55, 8.804, 18.338], [8.147, 3.464, 16.409], [9.592, 1.503, 15.702], [9.161, 5.366, 18.255], [3.631, 0.203, 16.568], [5.935, 8.382, 12.744], [4.617, 3.534, 12.841], [2.912, 10.437, 14.242], [4.987, 1.631, 16.443], [2.894, 7.201, 16.458], [4.086, 5.626, 17.905], [6.685, 5.346, 18.219], [5.288, 9.416, 14.44], [7.221, 5.486, 15.33], [1.496, 5.247, 18.399], [4.671, 5.304, 15.145], [0.834, 1.127, 13.566], [10.154, 8.515, 16.176]]}, "structure_after_r2SCAN": {"cell_angstrom": [10.5, 10.5, 29.0], "elements": "O O Si Si O O O O O Si O O O Si Si Si O O Si O Si O O Si O Si O Si O O O O O O O Si Si O Si O Si Si Si O O O Si Si O Si O O O O Si O O Si O O O O O O Si O O O O O Si O Hf O O O O Hf Hf Hf O O O O O Hf O Hf O Hf O O O O Hf Hf O O Hf O O O Hf Hf Hf O O O O Hf O O Hf O O Hf Hf O O O O O O O O Hf O Hf O O O O Hf O O O Hf Hf O Hf O O Hf O Zr O O O O O Ac O O Zr Ac Ac Zr O O O O Ac O O O Zr", "tags": "0101110001010011111010110011101101100000001000010100000110111011010100112212122211112121211122221212111212221122211211221221111211121221222112121111111111111111111111", "positions_angstrom": [[4.548, 9.423, 6.093], [9.86, 3.546, 9.11], [1.286, 8.733, 8.702], [0.698, 2.719, 9.525], [9.453, 2.55, 12.691], [3.998, 10.416, 9.638], [8.358, 1.677, 8.264], [8.595, 7.397, 7.557], [8.01, 4.345, 7.369], [4.549, 6.246, 10.034], [7.079, 8.586, 5.604], [0.588, 1.711, 10.776], [4.397, 6.359, 8.48], [4.321, 5.8, 6.984], [4.369, 6.267, 16.115], [3.526, 9.187, 10.548], [9.199, 8.9, 9.795], [8.436, 6.433, 9.88], [10.292, 6.58, 12.906], [0.946, 1.65, 8.246], [9.337, 7.467, 9.002], [2.76, 8.645, 8.015], [6.017, 1.428, 9.513], [8.516, 3.876, 12.585], [8.089, 6.135, 5.378], [7.242, 4.876, 6.024], [7.322, 9.279, 11.601], [4.37, 1.509, 9.543], [4.586, 7.837, 10.469], [6.336, 0.711, 5.122], [3.42, 5.565, 10.965], [2.319, 3.945, 12.674], [6.229, 2.314, 7.161], [5.889, 5.303, 10.041], [7.21, 3.631, 13.472], [0.662, 1.818, 6.635], [0.393, 9.435, 6.028], [3.767, 2.085, 8.095], [6.037, 2.273, 5.563], [2.039, 2.406, 6.059], [8.977, 3.139, 7.833], [6.831, 1.205, 8.162], [10.442, 1.315, 12.183], [0.237, 0.528, 5.729], [6.647, 10.227, 7.541], [4.456, 2.57, 5.423], [3.451, 2.866, 6.678], [8.922, 9.104, 11.396], [1.895, 8.942, 5.586], [1.976, 4.823, 11.406], [9.952, 2.892, 6.55], [6.951, 3.549, 5.052], [3.434, 4.455, 6.96], [9.718, 8.455, 5.434], [8.378, 7.651, 5.97], [3.972, 2.318, 10.837], [1.604, 3.974, 10.046], [3.227, 8.516, 6.441], [9.58, 10.469, 11.938], [0.916, 6.006, 11.862], [3.856, 9.379, 12.12], [3.613, 6.975, 6.114], [9.529, 7.786, 12.126], [8.026, 4.25, 11.098], [6.135, 9.835, 6.043], [0.224, 7.218, 14.346], [0.512, 7.299, 8.879], [6.656, 6.426, 12.036], [0.296, 9.447, 7.641], [5.799, 5.492, 6.418], [7.307, 5.671, 10.754], [1.895, 9.049, 10.225], [1.647, -0.005, 22.166], [5.482, 8.75, 21.687], [1.154, 8.421, 17.874], [0.279, -0.001, 23.639], [1.409, 7.012, 20.024], [9.484, 1.745, 23.266], [1.646, 6.995, 22.165], [9.484, 8.744, 23.269], [9.295, 5.24, 13.203], [4.63, 1.712, 14.314], [5.704, 7.212, 16.22], [6.671, 6.979, 19.993], [5.527, 6.998, 23.645], [8.065, 6.96, 18.317], [8.339, -0.005, 23.694], [2.693, 7.008, 18.315], [2.759, 1.745, 21.882], [10.633, 5.203, 19.548], [1.402, 3.378, 20.034], [9.084, 1.584, 17.963], [0.28, 6.998, 23.639], [8.339, 3.496, 23.693], [4.231, 8.744, 23.27], [6.896, 6.996, 22.171], [6.661, 3.588, 20.038], [0.232, 5.251, 21.682], [2.326, 10.399, 17.805], [8.007, 1.746, 21.883], [3.594, 1.273, 18.864], [9.189, 9.024, 17.966], [8.044, 3.539, 18.181], [1.647, 3.496, 22.165], [5.304, 8.593, 19.588], [8.338, 6.994, 23.696], [5.527, -0.003, 23.644], [8.008, 5.246, 21.882], [1.252, 1.84, 17.821], [5.236, 1.971, 19.664], [8.01, 8.745, 21.883], [5.528, 3.497, 23.645], [4.231, 5.245, 23.271], [8.496, 7.282, 16.346], [3.97, 2.98, 16.804], [4.232, 1.744, 23.272], [7.765, 0.048, 18.4], [4.117, 3.702, 19.636], [0.232, 8.75, 21.682], [5.481, 5.25, 21.688], [4.158, 6.878, 19.797], [0.279, 3.497, 23.637], [3.086, 3.496, 23.693], [7.306, 7.768, 14.003], [9.213, 0.028, 19.953], [10.494, 1.702, 19.544], [9.424, 3.444, 19.71], [6.896, -0.006, 22.172], [6.306, 0.034, 19.943], [9.407, 7.046, 19.792], [3.631, 8.972, 18.582], [3.087, -0.005, 23.694], [5.392, 5.279, 19.457], [0.232, 1.75, 21.68], [2.76, 8.746, 21.879], [1.33, -0.056, 19.812], [9.483, 5.245, 23.267], [6.895, 3.496, 22.171], [5.48, 1.751, 21.687], [2.681, 3.33, 18.246], [1.088, 10.16, 16.045], [3.086, 6.995, 23.692], [10.473, 8.792, 19.584], [2.759, 5.246, 21.881], [6.864, 8.832, 15.629], [6.441, 1.998, 18.072], [6.956, 0.278, 16.394], [9.009, 9.681, 15.224], [6.686, 8.718, 18.098], [8.259, 3.392, 16.211], [9.744, 1.478, 15.512], [9.303, 5.279, 18.03], [3.794, 0.135, 16.419], [5.973, 8.334, 12.611], [4.651, 3.586, 12.751], [2.967, 10.343, 14.125], [5.172, 1.532, 16.189], [3.016, 7.167, 16.226], [4.219, 5.572, 17.656], [6.82, 5.262, 17.968], [5.405, 9.361, 14.311], [7.327, 5.446, 15.119], [1.639, 5.148, 18.155], [4.739, 5.27, 14.893], [0.884, 1.069, 13.456], [10.279, 8.441, 15.98]]}, "run_times": ["melt and quench of 2 cells with the learned potential PET-MAD, 64 runs (166 atoms): 3,029 to 5,940 s each on 4 vCPUs (AMD EPYC, Intel Xeon).", "r²SCAN relaxation, 128 runs (166 atoms): 300 to 3,095 s each on 16 vCPUs (AMD EPYC, Intel Xeon).", "HSE06 single point, 4 runs (166 atoms): 790 to 1,558 s each on 16 vCPUs (AMD EPYC, Intel Xeon)."]}